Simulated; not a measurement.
{"formula": "Tl2PbNpCl8", "space_group": "P2/m", "property": "band gap", "method": {"name": "HSE06, without phonons or spin–orbit coupling", "program": "dft", "known_error": "We have no test on such magnets, and in our tests on four magnetic dioxides of actinides HSE06 missed the measured gap by 0.3 eV on average."}, "notes": ["The least direct gap is taken within one spin.", "Spin–orbit coupling, which is left out, may narrow this gap.", "In our tests on 186 insulators with lead, it took 0.3 eV off the gap in the median, and up to 1.4.", "HSE06 with spin–orbit coupling isn't set up here for magnets.", "Coordinates of k are in the reciprocal axes of the conventional cell.", "The remaining notes are on the crystal's structure and ground state.", "A partly filled 5f shell has several states in r²SCAN, and a calculation can end in one that is up to 0.1 eV per atom above the lowest, with another gap and another ranking of the magnetic orders.", "The ground state's moments on neptunium are the spins alone, without the orbital moments that spin–orbit coupling brings. The real moments on neptunium, and their order, may be quite different, or they may vanish.", "r²SCAN puts the filled 5f levels of neptunium too high and the empty ones too low, so the real gap may be much wider than r²SCAN's, as it was by 1.5 to 2 eV in our tests of three dioxides.", "r²SCAN+rVV10 can choose the wrong magnetic order, or give one to a crystal that really has none."], "caution": "The crystal's structure or ground state is in some doubt; see the notes after the results.", "values": {"band_gap_eV": 2.37, "gap_type": "indirect, but nearly direct", "valence_top_at": "zone-boundary point k = (0.5, 0.5, −0.5)", "conduction_bottom_at": "zone-boundary point k = (0.5, 0, −0.5)", "least_direct_gap_eV": 2.39, "least_direct_gap_at": "zone-boundary point k = (0.5, 0.5, −0.5)", "band_gap_with_spin_orbit_eV": null}, "structure": {"cell": {"a": 7.594, "b": 8.866, "c": 5.711, "beta": 103.05}, "sites": [["Tl", "2i", 0, 0.2452, 0], ["Pb", "1g", 0.5, 0, 0.5], ["Np", "1h", 0.5, 0.5, 0.5], ["Cl", "2m", 0.2751, 0, 0.032], ["Cl", "2n", 0.3029, 0.5, 0.0712], ["Cl", "4o", 0.2839, 0.2756, 0.5656]], "relaxed_in": "r²SCAN+rVV10", "starting_structure": "a calculated one from the Alexandria database"}, "ground_state": {"method": "r²SCAN+rVV10", "program": "dft", "energy_above_hull_meV_per_atom": null, "band_gap_eV": 1.3, "magnetic_order": "ferromagnetic", "kind_of_order_is_decided_in_this_method": false}, "notes_on_the_results": {"notes": ["Both edges belong to the majority spin.", "The remaining notes are on the crystal's structure and ground state.", "The crystal's relaxation moved far from the starting structure.", "The magnetic order is undecided, since the lowest states are too close to rank with confidence.", "The f electrons can settle in several states here, and a plain start needn't reach the lowest. So after a first relaxation and search of the magnetic orders, the DFT code searched for it, on coarse settings and with no symmetry imposed. The r²SCAN+rVV10 structure and order were then found again, starting from that search's orbitals. A lower state may still exist, as in a larger cell. The crystal isn't compared with competing phases, since their orbitals weren't searched in that way. The ground state wasn't run with spin–orbit coupling, since such a run can't be started from chosen orbitals here."]}, "run_times": {"this_property": ["HSE06 single point with band energies, 3 runs (12 atoms, 20 k-points, bands at 7 k-points, spin-polarised): 5.6 to 15 min each on 16 vCPUs (Intel Xeon), summing to 28 min.", "PBEsol+U single point (12 atoms, 8 k-points, spin-polarised): 20 s on 4 vCPUs (Intel Xeon).", "PBEsol+U single point (12 atoms, 8 k-points, spin-polarised): 9 s on 16 vCPUs (Intel Xeon).", "PBEsol+U search for the lowest filling of the orbitals (12 atoms, 8 k-points, spin-polarised, light settings): 89 s on 4 vCPUs (Intel Xeon).", "Together these used 7.7 vCPU-hours."]}}